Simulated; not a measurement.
{"formula": "ScGa(BO3)2", "space_group": "R-3", "property": "lattice thermal conductivity", "of": {"temperature_K": 600}, "method": {"name": "the phonons' Boltzmann equation with three-phonon, four-phonon and isotope scattering, and wave-like tunnelling between branches, on forces from r²SCAN", "program": "The DFT code, phono3py 4.13 and FourPhonon 1.3, with our own scripts for the force constants", "known_error": "In our test of r²SCAN near 300 K on 44 crystals that are bonded in three dimensions, it lay typically 13% above single crystals' measured values and 50% above polycrystals', and one in ten was off by a factor of 2."}, "notes": ["The crystal is taken as perfectly ordered, and any mixing of its elements on one kind of site, as in a solid solution, would usually lower the conductivity, and greatly if their masses differ widely.", "The conductivity is a mean over directions, for the perfect lattice as it is at 0 K, whether or not that survives to this temperature.", "The force constants were fitted to the forces in 142 randomly displaced supercells, with Born charges found by perturbation theory with r²SCAN.", "The strongest bonds set the cubic forces' share, which says little of a loosely held atom.", "The carriers' medians are weighted by the heat that each mode carries, and that of the free path needn't be the product of the other two. These medians follow whichever modes still carry the heat, so more scattering can raise them.", "Branches are counted from the lowest at each wavevector.", "The phonons' mesh has 1,089 wavevectors, and a listed mode's share of the heat is that of all its equivalent wavevectors together. The modes nearest Γ also stand for the longer waves that the mesh misses, so their shares, and those of the lowest frequencies, depend on the mesh.", "Tunnelling between branches is in the conductivity, and is left out of the shares of the heat and of the medians.", "The grains' walls are taken to scatter every phonon. The values by axis within one grain have the bulk crystal's tunnelling.", "Wavevectors q are in the reciprocal axes of the conventional cell.", "The remaining notes are on the crystal's structure and ground state.", "The gap in r²SCAN is typically 20 to 30% too narrow, by our tests."], "values": {"conductivity_W_per_m_K": 7.0, "conductivity_by_axis_W_per_m_K": {"a": 7.4, "b": 7.4, "c": 6.1}, "isotopically_pure_conductivity_W_per_m_K": 7.1, "conductivity_in_100_nm_grains_W_per_m_K": 5.5, "conductivity_by_axis_within_one_100_nm_grain_W_per_m_K": {"a": 6.0, "b": 6.0, "c": 4.4}, "frequency_below_which_heat_is_carried_in_100_nm_grains_cm-1": {"50%": 132, "90%": 321}, "percent_of_heat_by_the_lowest_three_branches_in_100_nm_grains": 70, "lattice_thermal_diffusivity_mm2_per_s": 1.9, "isochoric_heat_capacity_MJ_per_m3_K": 3.76, "heat_carriers": {"median_free_path_nm": 16, "median_speed_km_per_s": 4.4, "median_lifetime_ps": 3.2, "percent_of_heat_capacity_that_carries_half_the_heat": 0.98}, "frequency_below_which_heat_is_carried_cm-1": {"50%": 115, "90%": 298}, "percent_of_heat_by_frequency_cm-1": {"0 to 50": 9, "50 to 100": 35, "100 to 150": 24, "150 to 200": 11, "200 to 250": 7, "250 to 300": 5, "300 to 350": 4, "350 to 400": 1, "over 400": 5}, "percent_of_heat_by_branch": {"1": 24, "2": 27, "3": 26, "4": 4, "5": 3, "6": 1, "7 to 30": 15}, "modes_that_carry_the_most_heat": [{"branch": 3, "at": "q = (1/11, 0, 0)", "equivalent_wavevectors": 6, "frequency_cm-1": 73, "speed_km_per_s": 9.6, "lifetime_ps": 8.0, "percent_of_heat": 4.8}, {"branch": 3, "at": "q = (0, 0, 1/3)", "equivalent_wavevectors": 2, "frequency_cm-1": 58, "speed_km_per_s": 7.6, "lifetime_ps": 32, "percent_of_heat": 4.6}, {"branch": 2, "at": "q = (1/11, 0, 0)", "equivalent_wavevectors": 6, "frequency_cm-1": 42, "speed_km_per_s": 5.8, "lifetime_ps": 19, "percent_of_heat": 4.2}, {"branch": 2, "at": "q = (1/11, 0, 1/3)", "equivalent_wavevectors": 6, "frequency_cm-1": 50, "speed_km_per_s": 4.8, "lifetime_ps": 24, "percent_of_heat": 3.2}, {"branch": 3, "at": "q = (0, 1/11, 1/3)", "equivalent_wavevectors": 6, "frequency_cm-1": 87, "speed_km_per_s": 8.2, "lifetime_ps": 6.4, "percent_of_heat": 2.5}, {"branch": 1, "at": "q = (0, 1/11, 1/3)", "equivalent_wavevectors": 6, "frequency_cm-1": 52, "speed_km_per_s": 4.9, "lifetime_ps": 17, "percent_of_heat": 2.4}, {"branch": 1, "at": "q = (1/11, 0, 1/3)", "equivalent_wavevectors": 6, "frequency_cm-1": 46, "speed_km_per_s": 4.6, "lifetime_ps": 14, "percent_of_heat": 1.9}, {"branch": 3, "at": "q = (1/11, 0, 1/3)", "equivalent_wavevectors": 6, "frequency_cm-1": 94, "speed_km_per_s": 8.8, "lifetime_ps": 4.0, "percent_of_heat": 1.8}], "heat_capacity_weighted_anharmonic_linewidth_percent_of_frequency": 2.5, "cubic_forces_at_classical_thermal_displacements_percent_of_harmonic": 18, "four_phonon_percent_of_heat_carrying_phonons_scattering": 7, "tunnelling_percent_of_conductivity": 9}, "structure": {"cell": {"a": 4.659, "c": 14.808}, "sites": [["Sc", "3a", 0, 0, 0], ["Ga", "3b", 0, 0, 0.5], ["B", "6c", 0, 0, 0.2442], ["O", "18f", 0.0129, 0.3018, 0.2461]], "relaxed_in": "r²SCAN", "starting_structure": "a calculated one, made by putting other elements into a structure from the Materials Project or the Crystallography Open Database and relaxing it with the learned potential PET-OMat"}, "ground_state": {"method": "r²SCAN", "program": "dft", "energy_above_hull_meV_per_atom": 0, "magnetic_order": "none"}, "notes_on_the_results": {"notes": ["The conductivity would be 7% higher without four-phonon scattering, and 1% higher in the relaxation-time approximation.", "Our own correction for the longest sound waves, which phono3py's mesh samples poorly, gives 11% of the conductivity.", "Tunnelling isn't calculated again for the mean values without four-phonon scattering, with one isotope of each element and in grains, but is held at 0.60 W/(m K).", "By the fitted force constants, the lowest optical mode at Γ is 212 cm⁻¹, with 41% of its kinetic energy on O, 40% on Sc and 18% on Ga; and the lowest mode of the waves that double the cell, at q = (0, 1/2, 1), is 126 cm⁻¹, with 50% of its kinetic energy on Ga, 30% on Sc and 17% on O.", "A separate calculation of its harmonic spectrum, by frozen waves, found no imaginary mode at its own wavevectors."]}, "run_times": {"this_property": ["Drawing of randomly displaced supercells: 2 s on 4 vCPUs (AMD EPYC).", "r²SCAN single point, 146 runs: from 8 s (30 atoms, 9 k-points) to 26 s (50 atoms, 12 k-points) on 4 vCPUs, summing to 39 min.", "r²SCAN DFPT permittivity and Born charges with their ground state (10 atoms, 100 k-points, further k-points of its own for the field's response): 7 s on 16 vCPUs (AMD EPYC).", "phono3py and FourPhonon, phonon Boltzmann transport with three-phonon scattering and randomly sampled four-phonon processes, after a fit of force constants to given forces (10 atoms, 1,089 three-phonon q-points): 3.4 min on 16 vCPUs (AMD EPYC).", "Together these used 3.5 vCPU-hours."]}}